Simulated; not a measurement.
{"formula": "SrO", "space_group": "P6_3/mmc", "property": "Bader charges", "method": {"name": "r²SCAN, with Bader's analysis of the density", "program": "our DFT code", "known_error": "In our tests on over 100 crystals, our DFT code's and VASP's mean charges of an element differed by 0.01 e in the median, and by about 0.3 e at most, in perchlorates, where our DFT code's match a calculation with all the electrons."}, "notes": ["A Bader charge is not an oxidation state: in a salt it's usually smaller, and in an alloy it also counts how the atoms share the space.", "Our own script averages the atoms' charges, and gives any maximum of the density on a bond between two like atoms of a non-metal or metalloid to those atoms.", "The remaining notes are on the crystal's structure and ground state.", "The gap in r²SCAN is typically 20 to 30% too narrow, by our tests."], "structure": {"cell": {"a": 3.547, "c": 6.209}, "sites": [["Sr", "2c", "1/3", "2/3", 0.25], ["O", "2a", 0, 0, 0]], "relaxed_in": "r²SCAN", "starting_structure": "a calculated one from the Open Quantum Materials Database"}, "values": {"mean_charges_e": {"Sr": 1.52, "O": -1.52}, "mean_basin_volumes_Å3": {"Sr": 17.3, "O": 16.6}}, "ground_state": {"method": "r²SCAN", "program": "our DFT code", "energy_above_hull_meV_per_atom": 91, "magnetic_order": "none"}, "notes_on_the_results": {"notes": ["The remaining notes are on the crystal's structure and ground state.", "The crystal lies 91 meV per atom above another structure of this formula, a measured one (COD 7200689) in space group Fm-3m."]}, "run_times": {"this_property": ["Our DFT code, r²SCAN single point with Bader charges (4 atoms, 726 k-points): 4 s on 4 vCPUs (AMD EPYC)."]}}